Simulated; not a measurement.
{"formula": "Sr4Al6O12Se", "space_group": "I-43m", "property": "Seebeck coefficient against doping and temperature", "of": {"carriers": "electrons"}, "method": {"name": "Boltzmann equation at a constant relaxation time, on HSE06's bands with spin–orbit coupling, as our own script fitted them to its levels and r²SCAN's", "program": "The DFT code and BoltzTraP2 26.3.1", "known_error": "In our only tests with gaps over 1 eV in r²SCAN, on three oxides and TiCoSb, whose gaps reach 2.2 eV, it fell short of all 14 measured coefficients, typically by a third."}, "notes": ["BoltzTraP2 interpolated the bands from 26 k-points that symmetry leaves distinct, and misses further points near the edges by about 1 meV.", "Each mass is that of one parabolic band with as many electrons and the same conductivity or Seebeck coefficient.", "While one sign of carrier conducts, the coefficient depends on how the relaxation time changes with energy, and not on its length. The second set of values has scattering in proportion to the density of states, which in doped crystals missed measurements by more, nearly always falling short, and sometimes had the wrong sign.", "The highest power factor is sought among the dopings of 10¹⁷ to 10²¹ per cm³ that give the coefficient the carriers' own sign, and leave the Fermi level within 0.5 eV of the gap.", "Doping only moves the Fermi level in the static crystal's bands, which is crude at 10²¹ per cm³. Phonon drag and polarons are left out, and whether the crystal can be so doped or so heated isn't calculated.", "The remaining notes are on the crystal's structure and ground state.", "The gap in r²SCAN is typically 20 to 30% too narrow, by our tests."], "caution": "Some of these results are doubtful; see the notes after them.", "structure": {"cell": {"a": 9.319}, "sites": [["Sr", "8c", 0.1921, 0.1921, 0.1921], ["Al", "12d", 0.25, 0.5, 0], ["O", "24g", 0.1537, 0.1537, 0.453], ["Se", "2a", 0, 0, 0]], "relaxed_in": "r²SCAN", "starting_structure": "a calculated one from the Materials Project"}, "values": {"net_doping_per_cm3": [1e+18, 1e+19, 1e+20, 1e+21], "seebeck_coefficient_microvolt_per_K": {"300 K": [-380, -191, -58, null], "600 K": [-470, -275, -107, null], "900 K": [-523, -327, -147, null]}, "seebeck_coefficient_with_scattering_by_density_of_states_microvolt_per_K": {"300 K": [-331, -150, -36, null], "600 K": [-421, -229, -73, null], "900 K": [-473, -278, -105, null]}, "conductivity_over_relaxation_time_1e18_per_ohm_m_s": {"300 K": [0.067, 0.67, 6.4, null], "600 K": [0.066, 0.65, 6.3, null], "900 K": [0.064, 0.64, 6.2, null]}, "fermi_level_above_the_conduction_band_bottom_eV": {"300 K": [-0.05, 0.02, 0.18, null], "600 K": [-0.15, -0.02, 0.17, null], "900 K": [-0.28, -0.09, 0.15, null]}, "conductivity_mass_in_electron_masses": {"300 K": [0.42, 0.42, 0.44, null], "600 K": [0.43, 0.43, 0.45, null], "900 K": [0.44, 0.44, 0.46, null]}, "seebeck_mass_in_electron_masses": {"300 K": [0.41, 0.41, 0.42, null], "600 K": [0.42, 0.42, 0.42, null], "900 K": [0.42, 0.42, 0.42, null]}, "highest_power_factor_over_relaxation_time_1e10_W_per_m_K2_s": {"300 K": 2.7, "600 K": 7.4, "900 K": 13}, "doping_at_that_power_factor_per_cm3": {"300 K": 2e+19, "600 K": 7e+19, "900 K": 1e+20}, "seebeck_coefficient_at_that_power_factor_microvolt_per_K": {"300 K": -129, "600 K": -133, "900 K": -136}, "gap_of_these_bands_eV": 4.02}, "ground_state": {"method": "r²SCAN", "program": "dft", "energy_above_hull_meV_per_atom": 2, "magnetic_order": "none"}, "notes_on_the_results": {"notes": ["The bands are r²SCAN's, corrected by a fit to HSE06's own levels at 28 k-points. Near the edges the fit misses a point that is left out of it by about 1 meV, on average.", "The bands have a gap of 4.02 eV, against a gap of 3.43 eV in r²SCAN with spin–orbit coupling.", "Within 0.3 eV of their bottom, the conduction bands have minima at Γ (one valley).", "A null Seebeck coefficient at one doping is where the Fermi level would lie over 0.5 eV beyond the gap, which wasn't calculated."]}, "run_times": {"this_property": ["r²SCAN+SOC single point with band energies, 4 runs (23 atoms, 3×3×3 k-mesh): from 12 s (bands at 3 k-points) to 42 s (bands at 32 k-points) on 16 vCPUs (AMD EPYC), summing to 82 s.", "Gaussian-process model of a hybrid's correction to the bands, 3 runs: 1 s each on 4 vCPUs (AMD EPYC), summing to 3 s.", "HSE06+SOC single point with band energies, 2 runs (23 atoms, 2×2×2 k-mesh, light settings): 2.1 min (bands at 7 k-points) and 4.7 min (bands at 18 k-points) on 16 vCPUs (AMD EPYC).", "BoltzTraP2, band interpolation and Boltzmann transport (23 atoms, 8 bands, 26 irreducible k-points): 4 s on 4 vCPUs (AMD EPYC).", "BoltzTraP2, band interpolation and search for valleys (23 atoms, 8 bands, 26 irreducible k-points): 2 s on 4 vCPUs (AMD EPYC).", "Together these used 2.2 vCPU-hours."]}}